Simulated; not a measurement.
{"formula": "PbSnPoSe", "space_group": "R3m", "property": "spin–orbit splittings at the band edges", "method": {"name": "r²SCAN with spin–orbit coupling", "program": "dft", "known_error": "In our tests on 11 semiconductors with no atom heavier than tellurium, r²SCAN's split-off energies were typically 5% under the measured ones (in Carrier and Wei, arXiv:cond-mat/0403409), while its gaps are usually too narrow, and its spin splittings have had only one test against measurement (Sakano et al., arXiv:1205.3005)."}, "notes": ["The bands, and so the gap, were made self-consistent with spin–orbit coupling, with no atom moved.", "The remaining notes are on the crystal's structure and ground state.", "Rough estimates, from structures that learned potentials relaxed, put some other structures of this formula higher, and DFT didn't calculate them.", "Nearly all the compounds of Po from which the hull is built are copies of like elements' compounds, so a missing competing phase is likelier than usual.", "Without spin–orbit coupling, the gap in r²SCAN+rVV10 of a compound of Pb, Bi or Po can be far wider than the real one, as it is in PbTe and Bi₂Te₃.", "With spin–orbit coupling a gap in r²SCAN+rVV10 is usually too narrow, so it needn't be nearer the real one than the gap without."], "values": {"r²SCAN_gap_without_the_coupling_eV": 0.2, "r²SCAN_gap_with_the_coupling_eV": 0.0}, "structure": {"cell": {"a": 4.458, "c": 21.976}, "sites": [["Pb", "3a", 0, 0, 0], ["Sn", "3a", 0, 0, 0.4841], ["Po", "3a", 0, 0, 0.2336], ["Se", "3a", 0, 0, 0.7377]], "relaxed_in": "r²SCAN+rVV10", "starting_structure": "a guess, made by putting other elements into another crystal's structure, with its cell estimated from like compounds, by learned potentials and a fit to DFT's volumes"}, "ground_state": {"method": "r²SCAN+rVV10", "program": "dft", "energy_above_hull_meV_per_atom": 36, "magnetic_order": "none"}, "notes_on_the_results": {"notes": ["With the coupling any gap is under 0.05 eV in this functional, so there are no band edges to tell of."]}, "run_times": {"this_property": ["r²SCAN single point, 2 runs (4 atoms): 8 s (108 k-points) and 18 s (338 k-points) on 4 vCPUs (Intel Xeon).", "r²SCAN single point with band energies, 3 runs (4 atoms, 196 k-points): from 11 s (bands at 20 k-points) to 23 s (bands at 98 k-points) on 4 vCPUs (Intel Xeon), summing to 47 s.", "r²SCAN+SOC single point with band energies (4 atoms, 108 k-points, with a search for the band edges over many further k-points): 93 s on 16 vCPUs (Intel Xeon).", "Together these used 30 vCPU-minutes."]}}